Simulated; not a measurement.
{"formula": "GdRu2Ge2", "space_group": "I4/mmm", "property": "Mössbauer parameters", "of": {"nucleus": "99Ru"}, "method": {"name": "r²SCAN", "program": "dft", "known_error": "In our tests its isomer shifts missed 11 measured ones by 0.06 mm/s on average, of a range of 1.9."}, "notes": ["The parameters are for atoms at rest. Velocities are for the γ ray of 89.4 keV. The coupling is eQVzz, for the excited level's tabulated quadrupole moment Q of +231 mb (Stone, IAEA, INDC(NDS)-0833, 2021).", "The hyperfine field rests on the calculated magnetic order, leaves out its orbital and dipolar parts, which can be as large, and isn't given as a value. In our tests on two oxides, with parallel spins, it was 0.9 and 2.9 times the measured one.", "The isomer shift is against Ru metal, from the density at the nucleus by a straight line that is fitted to the measured shifts of 11 sites. Four of those are complex ions, which we calculated in salts of our own choice. We haven't compared this nucleus's calculated couplings with measured ones.", "Spin–orbit coupling is left out, which can move the gradients at and beside Gd. In our tests it moved some heavy elements' by next to nothing, and Bi's in Bi₂Se₃ by over half.", "The gradients are those of the magnetic state, whose order, uneven filling of the orbitals or slight distortion can give a site a gradient or an asymmetry that the structure's symmetry forbids.", "The remaining notes are on the crystal's structure and ground state.", "r²SCAN can choose the wrong magnetic order in a metal."], "caution": "The crystal's structure or ground state is in some doubt; see the notes after the results.", "structure": {"cell": {"a": 4.251, "c": 9.854}, "sites": [["Gd", "2a", 0, 0, 0], ["Ru", "4d", 0, 0.5, 0.25], ["Ge", "4e", 0, 0, 0.3682]], "relaxed_in": "r²SCAN", "starting_structure": "a calculated one from the Open Quantum Materials Database"}, "values": {"sites": {"Ru": {"isomer_shift_mm_per_s": -0.45, "quadrupole_coupling_mm_per_s": 0.34, "Vzz_1e21_V_per_m2": 4.44, "asymmetry": 0, "Vzz_axis": "along c", "contact_hyperfine_field_T": null}}}, "ground_state": {"method": "r²SCAN", "program": "dft", "energy_above_hull_meV_per_atom": 0, "magnetic_order": "ferromagnetic", "kind_of_order_is_decided_in_this_method": false}, "notes_on_the_results": {"notes": ["At Ru the calculation gives a contact hyperfine field of −3.5 T, counted as positive along the crystal's net spin moment.", "By Löwdin's projections, Ru's d orbitals hold 7.52 electrons, and dxy + dx²−y² − (dxz + dyz)/2 − dz² is −0.17, with z along the axis of Vzz. These counts move charge from anions to cations, so they compare only between sites with like neighbours, and to about 0.03 electron. A positive imbalance makes Vzz more positive, but uneven p orbitals, which aren't counted, often outweigh it.", "The remaining notes are on the crystal's structure and ground state.", "The magnetic order is undecided, since the lowest states are too close to rank with confidence."]}, "run_times": {"this_property": ["r²SCAN single point with electric field gradients (5 atoms, 4,500 k-points, spin-polarised): 48 s on 16 vCPUs (AMD EPYC).", "r²SCAN single point with electric field gradients (5 atoms, 2,025 k-points, spin-polarised): 86 s on 4 vCPUs (AMD EPYC).", "r²SCAN single point (5 atoms, 1,024 k-points, spin-polarised): 60 s on 4 vCPUs (AMD EPYC).", "Together these used 23 vCPU-minutes."]}}